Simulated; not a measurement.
{"fragment": "O", "formula": "O", "covered_by": "(Cp)*, 4 in the cell, or 2.3 a nm²", "abbreviations": {"Cp": "cyclopentadienyl, C5H5"}, "face": "Mo(110)", "about": "Part of a network of reactions for the thermal atomic layer deposition of Mo on itself. The slab was cut from the crystal at rev-vdW-DF2's lattice (a = 3.149 Å), and is 6.7 Å thick, with its lowest 50% of atoms held. In rev-vdW-DF2's tests of this slab with Cl, CO and an adatom, a finer k-mesh than the energies' moved an energy of adsorption by up to 0.03 eV (1.5%), a wider cell (where the site was the same) by 0.02 eV (0.8%), and more held layers by 0.02 eV (0.9%), where the percentages are of those energies' mean size. ", "method": "Plane-wave PAW DFT in our DFT code. rev-vdW-DF2 made the structures and vibrations, from starts that learned potentials proposed, and r²SCAN+rVV10, optB88-vdW and RPBE are single points on those structures. optB88-vdW is close kin to rev-vdW-DF2, so their agreement shows little. RPBE has no dispersion, so it binds large fragments too weakly, to the slab and to each other. A star marks what is adsorbed. Energies are electronic, with no zero-point energy unless they say so. PET-MAD ran with D3 dispersion. The slab is Mo100, with its lowest 50 atoms held, in a cell of 1.75 nm² by 22.5 Å, with a dipole correction. Its k-mesh is 2×2 shifted for structures and 3×3 for energies, which are extrapolated from a Gaussian smearing of 0.2 eV. Each energy had a search for lower electronic states. rev-vdW-DF2's also tested for a magnet, and the other methods have spin only where it found one. In a bond or a structure the slab's atoms are marked (s) and the layer's (l), and z is from the slab's highest atom under the layer alone. Atoms count as bonded within 1.22 times the sum of their covalent radii plus 0.1 Å, and hollows of different stacking aren't told apart. Wavenumbers are with the slab held still, so by the reduced mass the stretch of a bond to one of its atoms is too low, by up to about half where that atom is much the lighter. The layer is held still too, so the stretch of a heavy atom's bond to one of its light atoms can be several times too low. The layer's copies are spectators, and whatever the equation names is added to them. Every structure has that same count, which stay whole on the slab but are arranged anew, and its energy is taken against the layer alone, as its own search arranged it, which needn't be the lowest way. What is added can squeeze the spectators into the rest of a small cell, which can cost more than on a wide face at this coverage. Only a metal atom that is added, bare or in a complex, may bond to spectators, and not if one of its ligands is their like. Any other bond to one counts as another species, and so as another step. Whether such a layer would form, or last at a process's temperature, isn't tested here.", "the_layer_alone_in_rev-vdW-DF2": {"copies_by_their_bonds": {"C to 1 Mo; C to 2 Mo (×4)": 4}}, "known_errors": ["Against 9 binding energies of H, O and small molecules on Ru, Rh and Ir, derived from measurements, the mean absolute error was 0.33 eV (29% of the mean size) in rev-vdW-DF2, 0.49 (43%) in r²SCAN+rVV10, 0.33 (29%) in optB88-vdW and 0.29 (25%) in RPBE. In rev-vdW-DF2, all of them were too strong. RPBE's error is mostly that of NH₃ and two alkanes, which it binds too weakly or not at all. In rev-vdW-DF2, 7 differences between them of over 0.2 eV (0.61 on average) were 25% off, and 100% had the right sign. So rev-vdW-DF2 missed our pass mark (0.2 eV and 25%, with differences under 50% off and 85% right in sign). Trends between faces are barely tested. No measured case had a halogen, a precursor or a large ligand, or was on Mo or a compound.", "That check is of clean faces. Among spectators only two values were checked, water's binding among O on Ru and CO's barrier to burning among O on Rh (with 0.44 of a layer, against the measured 0.5), and the mean absolute error was 0.18 eV (20% of the mean size) in rev-vdW-DF2, 0.33 (37%) in r²SCAN+rVV10, 0.18 (21%) in optB88-vdW and 0.27 (30%) in RPBE. These are too few for a pass.", "A lower arrangement may exist. A fragment that is no step's reactant has seldom had such a start.", "Of 161 random states and tops on covered faces, a search twice as long from another seed found one lower by over 0.1 eV for 29 (18%), by 1.12 eV at most, and only a higher one for 25. It found one for 1 of the 2 that had none.", "In 14 random cases with no spin in the narrower cells, VASP's r²SCAN+rVV10 gave the saddles' heights over their two ends within 0.008 eV of this program's on average (1.0% of their mean size), and 0.04 eV at worst."], "search": "The learned potential PET-MAD relaxed 56 starts, and then 32 changes to the lowest. Another learned potential relaxed the lowest again. DFT relaxed 4 of the proposed structures.", "reaction": "H2O(g) → O* + H2(g)", "its_energy_eV": {"covered": {"rev-vdW-DF2": -1.87, "r²SCAN+rVV10": -1.99, "optB88-vdW": -1.99, "RPBE": -1.29, "range": "0.70 eV, 39% of their mean size (0.12 eV without RPBE)", "signs": "agree"}, "clean": {"rev-vdW-DF2": -1.82, "r²SCAN+rVV10": -1.92, "optB88-vdW": -1.91, "RPBE": -1.41}}, "rise_from_the_clean_face_eV": {"rev-vdW-DF2": -0.05, "r²SCAN+rVV10": -0.08, "optB88-vdW": -0.08, "RPBE": 0.11, "range": "0.19 eV, of values near zero (0.03 eV without RPBE)", "signs": "differ, but only by RPBE's"}, "in_rev-vdW-DF2": {"bonded": "O to 3 Mo", "bonded_on_the_clean_face": "O to 3 Mo", "bonds_to_the_slab_Å": {"O1–Mo(s)": [2.04, 2.04, 2.08]}, "bader_charge_e": -1.09, "work_function_eV": {"the_layer_alone": 3.47, "with_it": 3.58}, "wavenumbers_cm-1": "323 369 486", "to_the_nearest_spectators_Å": ["O1–C(l) 2.93", "O1–H(l) 3.78", "O1–C(l) 4.37"], "structure_Å": "O1 0.00 0.00 1.13; Mo(s) -0.43 -1.59 -0.08; Mo(s) -1.42 1.01 -0.01; Mo(s) 1.36 0.95 -0.06; C(l) -2.60 0.95 2.08; H(l) 2.99 1.85 2.52; C(l) 0.43 -4.21 2.23"}, "notes": ["Some of the clean face's values are from a cell of another width."], "run_times": ["a search for a fragment's layers with the learned potential PET-MAD (190 atoms): 2,971 s on 16 vCPUs (AMD EPYC).", "anneals by molecular dynamics, and relaxations with a learned potential, and not DFT (140 atoms): 164 s on one shared H100.", "relaxations with a learned potential, and not DFT, 2 runs (140 to 141 atoms): 1 to 2 s each on one shared H100.", "rev-vdW-DF2 relaxation of a slab in our DFT code, 8 runs (140 to 141 atoms): 162 to 488 s each on 16 vCPUs (AMD EPYC, Intel Xeon).", "rev-vdW-DF2 single point on a slab in our DFT code, with a search for lower electronic states, 4 runs (140 to 141 atoms): 57 to 584 s each on 16 vCPUs (AMD EPYC).", "a search for a fragment's poses with the learned potential PET-MAD (101 atoms): 49 s on 16 vCPUs (AMD EPYC).", "a search for a fragment's poses among spectators with the learned potential PET-MAD (141 atoms): 906 s on 16 vCPUs (Intel Xeon).", "r²SCAN+rVV10 single point on a slab in our DFT code, with a search for lower electronic states, 2 runs (140 to 141 atoms): 223 to 674 s each on 16 vCPUs (AMD EPYC, Intel Xeon).", "optB88-vdW single point on a slab in our DFT code, with a search for lower electronic states, 2 runs (140 to 141 atoms): 139 to 148 s each on 16 vCPUs (AMD EPYC).", "RPBE single point on a slab in our DFT code, with a search for lower electronic states, 2 runs (140 to 141 atoms): 93 to 109 s each on 16 vCPUs (AMD EPYC, Intel Xeon).", "rev-vdW-DF2 force constants of an adsorbate by finite differences in our DFT code (141 atoms): 484 s on 16 vCPUs (Intel Xeon)."]}